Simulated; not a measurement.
{"film": "amorphous As₂Se₃", "guest": "Ag", "charge": "0", "method": "Plane-wave PAW DFT in our DFT code, at Γ, in fixed periodic cells with one added atom of the guest. Many starts were proposed by a learned potential, and r²SCAN found every structure here, with a cutoff of 330 eV, coarse grids and a held total spin. Energies are single points at those structures, with a free spin and the program's search for lower electronic states, in r²SCAN, r²SCAN+rVV10 and PBEsol at 570 eV, and in HSE06 and DD-PBE0 at 510 eV. (The cutoffs are smooth, and the program's warnings quote their upper ends, 10% higher.) Another method may prefer another site, spin or path than r²SCAN's. DD-PBE0 is PBE0 with 1/ε∞ of exact exchange, here 0.13. A full shell with a wide gap was tested for a magnetic state only in r²SCAN. There is no spin–orbit coupling, and no thermal or zero-point term. A cell's highest filled and lowest empty Kohn–Sham levels are given where they lie at the guest, shifted for its images, which can put them outside the gap.", "cells": "The film is modelled by 6 periodic cells, with no surface, which were chosen from 10 for a low energy and a wide gap. First a learned NEP potential quenched them from the melt at a median rate of about 0.5 K/ps under 0.3 GPa, and the learned PET-MAD-S 1.6 annealed those. r²SCAN, in an earlier build of our DFT code, then aged each by keeping whichever of over 100 local disturbances lowered it, and r²SCAN+rVV10 relaxed it to zero stress. This record uses 2 of them.", "check_against_measurements": "This film and charge haven't been checked. In the method's main check, which it missed, singly charged ions' barriers in SiO₂ and As₂Se₃ were about a quarter too low. Six looser comparisons were from 56% too low to 31% too high, and four disputed or doubtful measurements were missed by factors of 2 to 9.", "known_errors": "Cells' barriers scatter by a median 21% of their mean. A missed chain leaves a barrier too high, and a missed site too low. Searched twice as hard from another seed, 11 barriers under 2.8 eV moved by a mean of 7% (37% at worst). Higher ones are usually too high: 11 moved by a mean of 12% (39% at worst), mostly downwards. The RPA, at r²SCAN's structures, differed from 113 full shells' barriers by a mean of 4%, and VASP's r²SCAN from 14 barriers by 1%. In cells four times as large, 9 barriers at charge +1 moved by a mean of 1.4%, and 3 other saddles weren't found again. Real films have rarer and deeper traps, and other defects, than a few small cells do.", "film_alone": {"atoms_in_a_cell": {"As": 42, "Se": 63}, "density_g_per_cm3": 4.47, "r²SCAN_permittivity_at_Γ_as_a_median_of_three_cells": {"static": 10.57, "optical": 7.47}, "gap_at_Γ_eV": {"r²SCAN": 1.52, "r²SCAN+rVV10": 1.5, "PBEsol": 1.23, "HSE06": 2.0, "DD-PBE0": 2.0}, "flaws_summed_over_these_cells": {"As with 4 bonds": 1, "Se with 3 bonds": 2, "Se with 1 bonds": 1}}, "definitions": "A cell's barrier is the highest top on the lowest chain of hops found that takes the guest from its lowest site to a site at least 10 Å away, and counts from the lowest site. The search, in r²SCAN, pulled the guest from the low sites in many directions, ran elastic bands between some of them, converged the saddles that mattered, and relaxed to both sides of each. The other methods were run only at the first site and r²SCAN's one or two highest tops, so they can miss their own highest. It's that atom's own barrier, with no field and no other defect. The charge is the whole cell's, and the barrier has no correction for its images. The film's strain energy is that of its atoms as they stand, with the guest taken away, over the untouched film. Its lasting change compares the last site with the first, each emptied and relaxed. Two of the film's atoms count as bonded up to 0.33 Å over their covalent radii's sum, unless both are Si, Ge, B or P and they share two or more N, O or C neighbours. A bond is listed as broken or made only if their distance also changes by over 0.5 Å, and a metal's contacts with metals, Si or Ge aren't listed.", "this_charge's_mean_energy_over_the_stablest_at_mid-gap_eV": {"r²SCAN": 0.39, "HSE06": 0.38}, "mean_barrier_eV": {"r²SCAN": 0.59, "r²SCAN+rVV10": 0.6, "PBEsol": 0.53, "HSE06": 0.64, "DD-PBE0": 0.62}, "methods_spread_percent_of_r²SCAN's": 19, "methods_agree_on_the_cells'_order": true, "rates": {"about": "log₁₀ of the rate a second of such a move, from each method's mean barrier, with an assumed prefactor of 10¹³ a second, no field, and the film and the charge unchanged. An error of 0.2 eV is 1.5 powers of ten at 400 °C.", "100 °C": {"r²SCAN": 5.0, "r²SCAN+rVV10": 4.9, "PBEsol": 5.8, "HSE06": 4.4, "DD-PBE0": 4.6, "r²SCAN's_slowest_and_fastest_cells": [3.4, 6.5]}, "400 °C": {"r²SCAN": 8.6, "r²SCAN+rVV10": 8.5, "PBEsol": 9.0, "HSE06": 8.2, "DD-PBE0": 8.4, "r²SCAN's_slowest_and_fastest_cells": [7.7, 9.4]}}, "by_cell": {"cell 1": {"search": "172 pulls and 11 bands met 101 sites and 23 converged saddles, in 8,529 force calls, of which the last 4,097 gained little or nothing.", "barrier_eV": {"r²SCAN": 0.71, "r²SCAN+rVV10": 0.71, "PBEsol": 0.64, "HSE06": 0.77, "DD-PBE0": 0.76}, "r²SCAN": {"lowest_site": {"film's_bonds_changed": "none", "neighbours_Å": "Se 2.62, Se 2.70, Se 2.71, Se 2.95", "guest's_Bader_charge_e": 0.34, "cell's_moment_μB": 1.0, "film's_strain_energy_eV": 0.57, "atoms_within_3.6_Å_of_the_guest_xyz": "Se -2.10 -0.59 -1.46; Se -0.06 0.12 2.70; Se 2.56 -0.69 -0.56; Se -0.40 2.89 -0.42; As 1.24 2.78 1.37; Se 0.27 -3.14 -1.22; As 2.25 0.45 -2.66"}, "highest_top": {"distance_from_the_lowest_site_Å": 7.5, "film's_bonds_changed_since_then": {"made": {"As–Se": 1}}, "neighbours_Å": "As 2.57, Se 2.58, Se 2.77, Se 2.90, Se 3.19", "guest's_Bader_charge_e": 0.35, "cell's_moment_μB": 1.0, "guest's_Hirshfeld_moment_μB": 0.01, "film's_strain_energy_eV": 1.41, "atoms_within_3.6_Å_of_the_guest_xyz": "As 0.17 -0.43 -2.53; Se -1.74 0.41 1.85; Se 1.96 -1.76 0.85; Se 2.55 1.32 -0.40; Se -1.32 -2.90 0.12; As -2.31 2.31 0.34; Se -0.23 3.40 0.34"}, "hops": [{"top_eV": 0.3, "top_is": "a site with next to no barrier beside it", "neighbours_at_the_top_Å": "Se 2.59, Se 2.64, Se 2.70, Se 2.85", "next_site_eV": 0.16, "neighbours_there_Å": "Se 2.63, Se 2.69, Se 2.69, Se 2.71, As 3.23", "guest_moves_Å": 2.3, "film's_largest_move_Å": 0.6, "lesser_sites_passed": 1}, {"top_eV": 0.42, "neighbours_at_the_top_Å": "Se 2.56, Se 2.68, Se 2.70, Se 2.80", "next_site_eV": 0.03, "neighbours_there_Å": "Se 2.62, Se 2.62, Se 2.64, Se 2.67", "guest_moves_Å": 3.0, "film's_largest_move_Å": 0.8}, {"top_eV": 0.71, "neighbours_at_the_top_Å": "As 2.57, Se 2.58, Se 2.77, Se 2.90, Se 3.19", "next_site_eV": 0.51, "neighbours_there_Å": "Se 2.58, Se 2.65, Se 2.78, Se 2.90, As 3.08", "guest_moves_Å": 6.3, "film's_largest_move_Å": 0.6, "lesser_sites_passed": 5}, {"top_eV": 0.66, "top_is": "a site with next to no barrier beside it", "neighbours_at_the_top_Å": "Se 2.65, Se 2.76, Se 2.77, Se 2.90, Se 3.02, As 3.19", "next_site_eV": 0.48, "neighbours_there_Å": "Se 2.54, Se 2.60, Se 2.63", "guest_moves_Å": 3.6, "film's_largest_move_Å": 0.6, "lesser_sites_passed": 3}], "film's_bonds_changed_at_the_end": {"made": {"As–Se": 1}}, "lasting_change_in_the_film_eV": 0.0}}, "cell 2": {"search": "185 pulls and 16 bands met 90 sites and 23 converged saddles, in 7,837 force calls, of which the last 4,007 gained little or nothing.", "barrier_eV": {"r²SCAN": 0.48, "r²SCAN+rVV10": 0.48, "PBEsol": 0.42, "HSE06": 0.51, "DD-PBE0": 0.48}, "r²SCAN": {"lowest_site": {"film's_bonds_changed": {"broken": {"As–Se": 1}}, "neighbours_Å": "Se 2.53, Se 2.57, As 2.91, Se 3.05", "guest's_Bader_charge_e": 0.33, "cell's_moment_μB": 1.0, "guest's_Hirshfeld_moment_μB": 0.02, "film's_strain_energy_eV": 0.6, "atoms_within_3.6_Å_of_the_guest_xyz": "Se 2.00 -0.80 -1.32; Se -2.12 -0.20 1.44; As 1.23 2.16 1.51; Se 1.52 -1.71 2.01; Se -0.30 2.31 -2.27; Se -2.24 -1.47 -2.00"}, "highest_top": {"distance_from_the_lowest_site_Å": 2.8, "film's_bonds_changed_since_then": "none", "neighbours_Å": "As 2.50, Se 2.55, As 2.61, Se 3.10", "guest's_Bader_charge_e": 0.29, "cell's_moment_μB": 1.0, "guest's_Hirshfeld_moment_μB": 0.09, "film's_strain_energy_eV": 0.99, "atoms_within_3.6_Å_of_the_guest_xyz": "As 0.42 2.28 -0.95; Se 0.32 -2.45 -0.62; As -2.37 -0.43 1.02; Se 0.76 -0.25 2.99; Se 0.04 -0.82 -3.33; Se 3.15 -0.19 -1.60; Se -3.31 -0.60 -1.14"}, "hops": [{"top_eV": 0.48, "neighbours_at_the_top_Å": "As 2.50, Se 2.55, As 2.61, Se 3.10", "next_site_eV": 0.26, "neighbours_there_Å": "Se 2.56, Se 2.64, As 2.67, Se 2.69, As 2.97", "guest_moves_Å": 3.6, "film's_largest_move_Å": 1.0}, {"top_eV": 0.38, "neighbours_at_the_top_Å": "Se 2.60, Se 2.63, Se 2.76, As 2.98, As 3.04, Se 3.18", "next_site_eV": 0.17, "neighbours_there_Å": "Se 2.55, Se 2.57, As 2.80, Se 2.98, Se 3.11", "guest_moves_Å": 4.0, "film's_largest_move_Å": 0.6, "lesser_sites_passed": 2}, {"top_eV": 0.42, "neighbours_at_the_top_Å": "Se 2.55, Se 2.75, Se 2.88, Se 2.88, Se 2.90", "next_site_eV": 0.24, "neighbours_there_Å": "Se 2.61, Se 2.74, Se 2.76, Se 3.02, Se 3.04", "guest_moves_Å": 2.9, "film's_largest_move_Å": 0.7, "lesser_sites_passed": 1}, {"top_eV": 0.3, "top_is": "a site with next to no barrier beside it", "neighbours_at_the_top_Å": "Se 2.62, Se 2.78, Se 2.79, Se 2.94, Se 3.05", "next_site_eV": 0.23, "neighbours_there_Å": "Se 2.64, Se 2.65, Se 2.74, Se 2.89", "guest_moves_Å": 1.4, "film's_largest_move_Å": 0.4, "lesser_sites_passed": 1}, {"top_eV": 0.39, "neighbours_at_the_top_Å": "Se 2.60, Se 2.66, Se 2.73, Se 3.04", "next_site_eV": 0.39, "neighbours_there_Å": "Se 2.65, Se 2.78, Se 2.79, Se 2.81, Se 3.19", "guest_moves_Å": 2.4, "film's_largest_move_Å": 0.4}], "film's_bonds_changed_at_the_end": "none", "lasting_change_in_the_film_eV": 0.0}}}, "doubts": ["Some of these results are doubtful; see the notes after them."], "notes_on_the_results": {"doubts": ["At the lowest site in cell 1, in r²SCAN, r²SCAN+rVV10, PBEsol and HSE06, an electron lies in the film, away from the guest.", "At the lowest site in cell 1, in DD-PBE0, much of the spin lies in the film, away from the guest.", "At the highest top in cell 1, in PBEsol, a hole lies in the film, or in a new bond between its anions.", "At the highest top in cell 1, in r²SCAN, r²SCAN+rVV10, HSE06 and DD-PBE0, much of the spin lies in the film, away from the guest.", "At the lowest site in cell 1, the guest binds to or undoes a flaw of the cell's own (As with 4 bonds, Se with 3 bonds), which may hold some of the charge, and may be rarer in a real film.", "At the lowest site in cell 2, the guest binds to or undoes a flaw of the cell's own (Se with 1 bonds, Se with 3 bonds), which may hold some of the charge, and may be rarer in a real film."]}, "run_times": ["further relaxations at one charge, in r²SCAN at the searches' cutoff, in our DFT code, 2 runs (106 atoms): 136 to 173 s each on one H200.", "a stretch of the search for hops, in r²SCAN at the searches' cutoff, in our DFT code, 2 runs (106 atoms): 1,504 to 1,564 s each on one H200.", "bands that could complete a lower chain, in r²SCAN at the searches' cutoff, in our DFT code (106 atoms): 77 s on one H100.", "single points in r²SCAN, with the search for lower states, in our DFT code, 6 runs (105 to 106 atoms): 376 to 1,984 s each on 8 vCPUs (AMD EPYC).", "single points in r²SCAN, then r²SCAN+rVV10, then PBEsol, with the search for lower states, in our DFT code, 6 runs (106 atoms): 467 to 662 s each on 8 vCPUs (AMD EPYC).", "single points in HSE06, then DD-PBE0, with the search for lower states, in our DFT code, 6 runs (106 atoms): 43 to 50 s each on one H200.", "relaxations of the film with the guest taken out, in r²SCAN at the searches' cutoff, in our DFT code, 2 runs (105 atoms): 204 to 234 s each on 4 vCPUs (AMD EPYC)."]}